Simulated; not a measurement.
{"formula": "Na2MgHfTe4", "space_group": "P2/m", "property": "Bader charges", "method": {"name": "r²SCAN+rVV10, with Bader's analysis of the density", "program": "our DFT code", "known_error": "In our tests on over 100 crystals, our DFT code's and VASP's mean charges of an element differed by 0.01 e in the median, and by about 0.3 e at most, in perchlorates, where our DFT code's match a calculation with all the electrons."}, "notes": ["Sites are numbered by element in the order of the structure's list, and are given only where an element's atoms differ by 0.05 e or more.", "A Bader charge is not an oxidation state: in a salt it's usually smaller, and in an alloy it also counts how the atoms share the space.", "Our own script averages the atoms' charges, and gives any maximum of the density on a bond between two like atoms of a non-metal or metalloid to those atoms.", "The values leave out spin–orbit coupling.", "The remaining notes are on the crystal's structure and ground state.", "The ground state's two gaps alone don't show whether spin–orbit coupling has inverted the bands.", "Without spin–orbit coupling, a narrow gap in r²SCAN+rVV10 of a compound of Sb, Te, Hg or Tl can be too wide as well as too narrow.", "With spin–orbit coupling a gap in r²SCAN+rVV10 is usually too narrow, unless the bands are inverted, so it needn't be nearer the real one than the gap without."], "values": {"mean_charges_e": {"Na": 0.85, "Mg": 1.65, "Hf": 1.91, "Te": -1.31}, "charges_of_unlike_sites_e": {"Te1": -1.37, "Te2": -1.25}, "mean_basin_volumes_Å3": {"Na": 10.0, "Mg": 6.7, "Hf": 15.2, "Te": 46.3}}, "structure": {"cell": {"a": 7.329, "b": 4.193, "c": 7.767, "beta": 108.12}, "sites": [["Na", "1a", 0, 0, 0], ["Na", "1e", 0.5, 0.5, 0], ["Mg", "1f", 0, 0.5, 0.5], ["Hf", "1g", 0.5, 0, 0.5], ["Te", "2m", 0.2454, 0, 0.7193], ["Te", "2n", 0.2661, 0.5, 0.2763]], "relaxed_in": "r²SCAN+rVV10", "starting_structure": "a calculated one from the Alexandria database"}, "ground_state": {"method": "r²SCAN+rVV10", "program": "our DFT code", "energy_above_hull_meV_per_atom": 13, "magnetic_order": "none"}, "run_times": {"this_property": ["Our DFT code, r²SCAN+rVV10 single point with Bader charges (8 atoms, 168 k-points): 44 s on 4 vCPUs (Intel Xeon)."]}}